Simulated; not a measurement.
{"formula": "TlAlO2", "space_group": "Fd-3m", "property": "effective masses", "method": {"name": "r²SCAN without spin–orbit coupling or phonons, as the bare bands' conductivity masses, averaged over each edge's carriers at 300 K", "program": "The DFT code and BoltzTraP2 26.3.1", "known_error": "Without spin–orbit coupling, masses in compounds of Tl, Pb, Bi, Po or At can be far off, and in our tests on two lead chalcogenides were about four times the measured ones or more."}, "notes": ["The distance to the next band is the least at one k-point, among the states within 0.1 eV of the edge.", "Spin–orbit coupling on its heavy atoms can change the masses markedly.", "Coordinates of k are in the reciprocal axes of the conventional cell.", "The remaining notes are on the crystal's structure and ground state.", "A real form can lie above another if it is made at high pressure or temperature. DFT can also misrank two forms, as r²SCAN puts rutile above anatase, and hcp Co above bcc.", "The gap in r²SCAN is typically 20 to 30% too narrow, by our tests.", "With spin–orbit coupling a gap in r²SCAN is usually too narrow, so it needn't be nearer the real one than the gap without."], "caution": "Some of these results are doubtful; see the notes after them.", "structure": {"origin_choice": 2, "cell": {"a": 7.997}, "sites": [["Tl", "8a", 0.125, 0.125, 0.125], ["Al", "8b", 0.375, 0.375, 0.375], ["O", "16d", 0.5, 0.5, 0.5]], "relaxed_in": "r²SCAN", "starting_structure": "a measured one from the Crystallography Open Database"}, "values": {"electron_mass_mₑ": 0.69, "electron_density_of_states_mass_mₑ": 4.2, "effective_density_of_conduction_states_at_300_K_per_cm3": 2.2e+20, "conduction_bottom_at": "near k = (0.63, 0.63, 0)", "distance_to_the_next_conduction_band_eV": 0.92, "hole_mass_mₑ": 2.2, "hole_density_of_states_mass_mₑ": 11, "effective_density_of_valence_states_at_300_K_per_cm3": 9.4e+20, "valence_top_at": "L", "distance_to_the_next_valence_band_eV": 0.0}, "ground_state": {"method": "r²SCAN", "program": "dft", "energy_above_hull_meV_per_atom": 58, "magnetic_order": "none"}, "notes_on_the_results": {"notes": ["With spin–orbit coupling the conduction bottom is at Γ, so the electrons' masses may differ from these.", "The remaining notes are on the crystal's structure and ground state.", "Its volume ends 7% larger than in the measured structure from which it began, which is beyond the usual error.", "The crystal's relaxation began in space group R-3m with 8 atoms in the primitive cell, and ended within 0.03 Å of the higher symmetry of space group Fd-3m.", "The crystal lies 58 meV per atom above another structure of this formula, one from Alexandria in space group R32."]}, "run_times": {"this_property": ["r²SCAN single point with band energies (8 atoms, 4×4×4 k-mesh, bands at 49 k-points): 9 s on 4 vCPUs (AMD EPYC).", "r²SCAN single point with band energies, 5 runs (8 atoms, 4×4×4 k-mesh): from 5 s (bands at 260 k-points) to 8 s (bands at 320 k-points) on 16 vCPUs (AMD EPYC), summing to 31 s.", "BoltzTraP2, band interpolation and Boltzmann transport (8 atoms, 6 bands, 801 irreducible k-points): 40 s on 4 vCPUs (Intel Xeon).", "Together these used 12 vCPU-minutes."]}}